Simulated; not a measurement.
{"material": "amorphous Si₇₇N₁₇O₆ at 2.220 g/cm³", "family": "covalent amorphous films", "design": {"base": "Si", "second": "O", "second_percent": 6, "third": "N", "third_percent": 17, "fourth": null, "fourth_percent": 0, "packing": 89}, "nominal_atomic_percent": {"N": 17.0, "O": 6.0, "Si": 77.0}, "method": "One cell of this glass, which learned potentials quenched from the melt and DFT then relaxed. One cell's values scatter about the glass's. Springs hindered gas molecules from forming while it was hot, and where there is Si they also hinder any O from bonding to C or H. The density is an input. So fast a quench leaves far more dangling bonds than a real film has, and the composition may really crystallise or unmix. VASP then calculated the cells in r²SCAN+rVV10 at one k-point, without spin. A cell counts as relaxed if no force is over 0.15 eV/Å. A learned potential proposes how the ions follow a strain or a field, and directions in which it slides are pinned. That can leave one cell's modulus a fifth too high. The moduli are Voigt's averages, an upper bound. Neighbours are counted within 0.4 Å of the sum of their covalent radii but not across four-membered rings, and their means are over the atoms other than hydrogen. The mean bond length averages each kind of bond's median, and leaves out bonds to hydrogen. The formation energy is from the elements' crystals and molecules, whose runs had their own cutoff and k-meshes, with no correction. The electrons' responses are plain r²SCAN's. The spectrum is of independent electrons on a finer mesh, with the empty bands raised by HSE06's shift. The index is at 633 nm, from ε∞ in a finite field, with that spectrum's dispersion. A defect's absorption can pull a cell's index below √ε∞.", "check_against_measurements": {"summary": "Against measurements on deposited films, at their measured densities, this method's mean error, and its root-mean-square error in a change, were: Young's modulus 15% high and 31% (9 cases, and 4 with no value); index 31% high and 76% (10 cases, and 7 with no value); dielectric constant κ 4% low and 23% (13 cases, and 1 with no value). Over amorphous materials of all sorts, they were 1% high and 2% for 50 bond lengths, and 1% high and 13% for 53 coordination numbers. The index did no better than predicting no change. No formation energy or thermal conductivity was compared.", "properties": {"Young's modulus": {"bar": "missed, with an error in a change of 31%, against a bar of 22% and 143% for predicting no change", "least_change_taken_as_resolved": "37%"}, "dielectric constant κ": {"bar": "missed, with an error in a change of 23%, against a bar of 15% and 40% for predicting no change", "least_change_taken_as_resolved": "27%"}, "mean bond length": {"bar": "missed, with an error in a change of 2.7% among films, against a bar of 2% and 22% for predicting no change", "least_change_taken_as_resolved": "4%"}, "mean coordination number": {"bar": "missed, with an error in a change of 13% (15% among films), against a bar of 10% and 69% for predicting no change", "least_change_taken_as_resolved": "17%"}}, "failed": {"refractive index": "an error in a change of 76%, against a bar of 3.5% and 18% for predicting no change"}}, "atoms_in_the_cell": {"N": 18, "O": 6, "Si": 79}, "density_g_per_cm3": 2.22, "youngs_modulus_gpa": 110.752, "mean_coordination": 3.631, "mean_bond_length_angstrom": 2.154, "formation_energy_ev_per_atom": -0.315, "pressure_gpa": -2.524, "bulk_modulus_gpa": 69.209, "shear_modulus_gpa": 44.901, "hse06_gap_between_levels_at_gamma_ev": 0.613, "failures": ["It gave no response to a field. Its ε∞ was very uneven or far too large, as a level in the gap can make it, and is left out."], "structure_from_the_learned_potential": {"cubic_cell_side_angstrom": 12.429, "positions_angstrom": {"N": [[0.658, 8.219, 0.277], [1.709, 9.673, 10.731], [4.252, 6.534, 7.931], [3.436, 9.024, 0.452], [0.192, 5.741, 1.64], [3.587, 7.49, 10.505], [11.104, 6.399, 11.71], [1.518, 11.036, 0.737], [11.783, 3.738, 12.36], [10.763, 1.575, 10.88], [11.494, 9.067, 10.401], [9.796, 5.108, 1.529], [12.12, 11.694, 11.156], [0.923, 7.081, 10.091], [9.675, 2.195, 1.028], [12.384, 1.145, 0.894], [0.562, 11.024, 8.592], [2.342, 8.71, 8.206]], "O": [[6.752, 10.227, 7.528], [6.916, 10.508, 10.082], [7.916, 2.116, 7.178], [6.568, 0.227, 8.582], [7.462, 0.727, 5.087], [5.266, 2.094, 7.299]], "Si": [[7.323, 11.221, 8.675], [7.156, 6.105, 10.747], [3.795, 5.986, 9.573], [8.791, 0.712, 1.404], [6.353, 3.551, 4.578], [3.567, 5.652, 1.355], [3.156, 7.631, 7.059], [7.68, 10.463, 3.689], [0.162, 0.285, 8.054], [10.649, 10.453, 1.369], [1.298, 9.919, 7.431], [6.933, 3.481, 9.646], [10.023, 7.86, 7.609], [5.324, 4.636, 10.801], [9.937, 9.201, 9.573], [2.606, 11.221, 5.761], [6.662, 3.435, 2.166], [4.174, 7.635, 12.133], [7.943, 9.658, 11.071], [1.536, 8.137, 3.784], [9.06, 11.305, 12.33], [4.15, 9.765, 1.89], [8.62, 8.358, 5.647], [12.401, 3.98, 10.666], [0.324, 7.481, 1.847], [0.875, 4.673, 7.457], [1.834, 9.494, 0.01], [1.296, 4.461, 4.524], [6.543, 9.617, 1.91], [10.69, 9.022, 4.725], [6.282, 5.811, 4.975], [4.262, 9.257, 5.709], [4.899, 3.926, 0.583], [1.45, 4.605, 2.147], [1.23, 6.581, 5.829], [11.107, 3.618, 7.577], [4.098, 0.431, 4.686], [8.522, 4.267, 11.201], [2.41, 11.342, 2.21], [9.654, 11.676, 3.063], [0.235, 10.396, 10.189], [9.118, 6.497, 2.439], [9.662, 11.409, 8.628], [8.067, 2.19, 5.534], [0.03, 2.341, 4.485], [11.146, 2.138, 0.084], [10.494, 12.282, 10.716], [12.198, 7.674, 11.255], [0.016, 11.839, 0.44], [6.972, 7.296, 1.795], [8.783, 3.732, 1.046], [6.403, 12.382, 4.062], [6.583, 7.934, 12.022], [11.737, 2.122, 9.48], [1.369, 1.097, 6.173], [2.185, 8.273, 9.861], [6.468, 8.938, 6.539], [2.991, 1.119, 2.618], [4.577, 1.639, 0.982], [10.67, 8.311, 2.46], [1.135, 10.525, 4.041], [7.46, 5.483, 8.501], [9.799, 5.597, 8.14], [3.848, 8.313, 3.659], [12.087, 8.289, 6.476], [5.877, 6.659, 7.2], [6.588, 1.089, 2.006], [8.579, 6.212, 4.755], [4.595, 2.449, 5.826], [10.491, 5.32, 10.371], [11.299, 11.259, 4.706], [5.082, 6.473, 3.01], [2.407, 3.25, 6.231], [1.447, 5.472, 9.639], [0.854, 2.11, 2.167], [11.303, 5.263, 0.641], [10.455, 2.176, 5.767], [10.735, 12.403, 6.711], [6.63, 1.776, 8.122]]}}, "structure_relaxed_by_dft": {"cubic_cell_side_angstrom": 12.429, "positions_angstrom": {"N": [[0.682, 8.204, 0.254], [1.706, 9.674, 10.711], [4.245, 6.549, 7.89], [3.46, 9.046, 0.418], [0.198, 5.746, 1.637], [3.581, 7.484, 10.478], [11.113, 6.38, 11.708], [1.52, 11.033, 0.725], [11.79, 3.73, 12.37], [10.751, 1.556, 10.91], [11.492, 9.06, 10.4], [9.782, 5.094, 1.534], [12.088, 11.673, 11.182], [0.911, 7.068, 10.066], [9.665, 2.198, 1.05], [12.362, 1.123, 0.934], [0.552, 11.043, 8.598], [2.311, 8.698, 8.18]], "O": [[6.795, 10.252, 7.479], [6.883, 10.473, 10.058], [7.905, 2.104, 7.195], [6.545, 0.219, 8.588], [7.444, 0.737, 5.106], [5.259, 2.124, 7.344]], "Si": [[7.32, 11.22, 8.669], [7.114, 6.068, 10.701], [3.784, 5.994, 9.522], [8.826, 0.702, 1.434], [6.326, 3.572, 4.585], [3.595, 5.682, 1.375], [3.134, 7.637, 7.02], [7.672, 10.484, 3.751], [0.145, 0.298, 8.055], [10.621, 10.44, 1.39], [1.285, 9.94, 7.428], [6.971, 3.49, 9.628], [10.057, 7.845, 7.612], [5.297, 4.597, 10.723], [9.936, 9.18, 9.576], [2.64, 11.155, 5.773], [6.632, 3.412, 2.179], [4.172, 7.636, 12.108], [7.926, 9.655, 11.058], [1.603, 8.192, 3.695], [9.036, 11.289, 12.352], [4.207, 9.815, 1.835], [8.654, 8.274, 5.677], [12.42, 3.956, 10.675], [0.344, 7.489, 1.824], [0.81, 4.47, 7.49], [1.844, 9.493, 12.415], [1.264, 4.511, 4.63], [6.621, 9.652, 1.938], [10.656, 9.028, 4.69], [6.326, 5.828, 4.949], [4.302, 9.26, 5.689], [4.905, 3.975, 0.524], [1.442, 4.633, 2.197], [1.284, 6.749, 5.639], [11.018, 3.558, 7.596], [4.103, 0.425, 4.756], [8.526, 4.283, 11.198], [2.433, 11.359, 2.185], [9.661, 11.653, 3.107], [0.22, 10.398, 10.191], [9.122, 6.491, 2.479], [9.659, 11.403, 8.644], [8.04, 2.203, 5.55], [12.374, 2.391, 4.523], [11.144, 2.132, 0.103], [10.462, 12.269, 10.732], [12.199, 7.664, 11.239], [12.42, 11.811, 0.467], [7.027, 7.33, 1.751], [8.774, 3.73, 1.025], [6.381, 12.387, 4.095], [6.585, 7.875, 11.988], [11.712, 2.112, 9.497], [1.318, 1.162, 6.149], [2.17, 8.271, 9.835], [6.514, 8.938, 6.525], [2.948, 1.135, 2.727], [4.621, 1.776, 1.213], [10.687, 8.303, 2.44], [1.162, 10.56, 4.039], [7.459, 5.494, 8.462], [9.802, 5.596, 8.154], [3.922, 8.38, 3.61], [12.084, 8.316, 6.431], [5.881, 6.664, 7.163], [6.603, 1.003, 2.003], [8.678, 6.09, 4.793], [4.605, 2.455, 5.859], [10.514, 5.287, 10.365], [11.315, 11.257, 4.717], [5.149, 6.519, 2.992], [2.421, 3.234, 6.221], [1.434, 5.464, 9.609], [0.8, 2.111, 2.226], [11.296, 5.26, 0.654], [10.387, 2.177, 5.752], [10.711, 12.401, 6.714], [6.627, 1.778, 8.151]]}}, "run_times": ["melt and quenches on learned NEPs in LAMMPS, and an anneal on PET-MAD-S 1.6, 6 runs (97 to 103 atoms): 3,481 to 3,842 s each on 4 vCPUs (AMD EPYC).", "r²SCAN+rVV10 relaxation in VASP, 6 runs (97 to 103 atoms): 436 to 1,806 s each on 16 vCPUs (AMD EPYC, Intel Xeon).", "r²SCAN response to a field in VASP, 3 runs (97 to 103 atoms): 1,542 to 3,824 s each on 16 vCPUs (AMD EPYC, Intel Xeon).", "r²SCAN response to a field in VASP (again, by damped steps, as the Born charges had missed their sum rule), 2 runs (97 to 103 atoms): 2,673 to 12,685 s each on 16 vCPUs (AMD EPYC, Intel Xeon).", "r²SCAN+rVV10 force constants in VASP, 3 runs (97 to 103 atoms): 787 to 1,319 s each on 16 vCPUs (AMD EPYC).", "r²SCAN+rVV10 elastic constants in VASP, 6 runs (97 to 103 atoms): 1,141 to 1,897 s each on 16 vCPUs (AMD EPYC, Intel Xeon).", "HSE06 levels in VASP, 4 runs (97 to 103 atoms): 127 to 189 s each on 16 vCPUs (AMD EPYC).", "r²SCAN optical spectrum in VASP, 4 runs (97 to 103 atoms): 439 to 869 s each on 16 vCPUs (AMD EPYC).", "r²SCAN response to a field in VASP, with no result: 110 s on 16 vCPUs (AMD EPYC)."]}